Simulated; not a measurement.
{"formula": "Kr", "space_group": "Fm-3m", "property": "relaxed structure and formation energy", "method": {"name": "r²SCAN+rVV10", "program": "dft", "known_error": "On crystals of molecules or chains in our tests, it missed measured formation enthalpies by 0.07 eV per atom and volumes by 3% on average. Its competing phases and elements may have used any of our builds. Put on one zero, their energies agreed within 0.13 meV per atom in nine of ten, but about one magnetic run in fifty ended in another state."}, "notes": ["A learned potential took the relaxation's first steps, and DFT finished it. No distortion of lower symmetry was looked for, except any that an order of spins or orbitals brings, so the crystal may be unstable against one.", "The hull is built from a list of measured and predicted phases of these elements, in the same method. Most of those were relaxed by a learned potential and then loosely by DFT, which in a few left the potential's cell as it was.", "In a crystal of molecules, the gap in r²SCAN+rVV10 was typically 35 to 45% narrower than by G₀W₀ in our tests."], "structure": {"cell": {"a": 5.577}, "sites": [["Kr", "4a", 0, 0, 0]], "relaxed_in": "r²SCAN+rVV10", "before_relaxation": {"source": "a measured one from the Crystallography Open Database", "space_group": "Fm-3m", "cell": {"a": 5.721}, "sites": [["Kr", "4a", 0, 0, 0]]}}, "values": {"formation_energy_eV_per_atom": -0.135, "energy_above_hull_meV_per_atom": 0, "cohesive_energy_eV_per_atom": 0.14, "band_gap_eV": 7.95, "gap_is_direct": true, "least_direct_gap_eV": 7.95, "density_g_per_cm3": 3.21, "volume_Å3_per_atom": 43.37, "magnetic_order": "none", "dimensions_of_bonding": 0, "is_polar": false, "nearest_neighbours_Å": {"Kr–Kr": 3.94}, "neighbours": {"Kr": "12 Kr at 3.94 Å"}}, "measured": ["Measured at 58 K: a = 5.721 Å (Wyckoff, Crystal Structures, volume 1, 1963; COD 9008471). The relaxed volume is 7.4% smaller.", "The measured band gap is 11.59 eV, at an unstated temperature, taken here to be of the form with space group Fm-3m (quoted by Jana and Śmiga, arXiv:2611.38481, 2026).", "The measured bulk modulus is 3.61 GPa (quoted by Hermann and Schwerdtfeger, Journal of Chemical Physics, 2009).", "The measured Debye temperature is 71.7 K (quoted by Krivchikov et al., arXiv:cond-mat/0309542, 2003).", "The measured melting point is 116 K (quoted by Zaleski-Ejgierd and Lata, Scientific Reports, 2016).", "The measured change of volume on melting is 15.1% (quoted by Burakovsky et al., arXiv:cond-mat/0004011, 2000).", "A measured gap includes the effects of vibrations and of spin–orbit coupling, which usually narrow it, and an optical one is lower again by the exciton's binding. Where the gap is indirect, a value that isn't said to be direct or indirect may be the lowest direct gap.", "Measured: band gap 11.6 eV (exciton series limit in absorption and reflection).", "Measured: band gap 11.61 eV (solid).", "Measured: band gap 11.6 eV (solid, single crystal).", "Measured: cohesive energy 11.2 kJ/mol (fcc, extrapolated to 0 K).", "Measured: cohesive energy 2.6 kcal/mol (solid, heat of atomization at melting point).", "Measured: cohesive energy 11.7 kJ/mol (solid).", "Measured: density 2.8 g/cm³ (solid).", "Measured: density 3.07 g/cm³ (solid, solidified gas).", "Measured: density 3.09 g/cm³ (fcc)."], "notes_on_the_results": {"notes": ["Its volume ends 7% smaller than in the measured structure from which it began. The calculation leaves out thermal and zero-point expansion.", "Judged by their distances, the atoms aren't bonded to each other.", "The formation energy is relative to Kr atoms.", "Another structure of this formula, one from the Materials Project in space group P6_3/mmc, is level with the crystal, and has nearly the same volume.", "No moments survive from a start with parallel spins.", "The band gap is direct, at Γ."]}, "run_times": {"relaxation_and_ground_state": ["r²SCAN+rVV10 single point (1 atom, 6×6×6 k-mesh, spin-polarised): 5 s on 4 vCPUs (AMD EPYC).", "r²SCAN+rVV10 relaxation, 3 runs (1 atom): from 5 s (6×6×6 k-mesh, 2 steps) to 6 s (6×6×6 k-mesh, 6 steps) on 4 vCPUs (AMD EPYC), summing to 16 s.", "r²SCAN+rVV10 single point with band energies, 2 runs (1 atom, 6×6×6 k-mesh): 4 s (bands at 68 k-points) and 4 s (bands at 2 k-points) on 4 vCPUs (AMD EPYC).", "Together these used 1.9 vCPU-minutes."]}}